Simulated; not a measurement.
{"step": "AlCpCl2* → AlCpCl* + Cl*", "abbreviations": {"Cp": "cyclopentadienyl, C5H5"}, "face": "CoAl(110)", "about": "Part of a network of reactions for the thermal atomic layer deposition of CoAl on itself. The slab was cut from the crystal at rev-vdW-DF2's lattice (a = 2.839 Å), and is 6.2 Å thick, with its lowest 50% of atoms held and Al and Co outermost. It's the face that NiAl and RhAl have lowest in rev-vdW-DF2, and its surface energy is 5% above that of CoAl's own lowest, (210), at the middle of the film's range of chemical potentials. In rev-vdW-DF2's tests of this slab with Cl, CO and an adatom, a finer k-mesh than the energies' moved an energy of adsorption by up to 0.02 eV (0.8%), a wider cell (where the site was the same) by 0.006 eV (0.3%), and more held layers by 0.04 eV (1.9%), where the percentages are of those energies' mean size. The clean slab has no moment in rev-vdW-DF2, but r²SCAN+rVV10 has a magnetic state that is 41 meV an atom lower, which isn't used.", "method": "Plane-wave PAW DFT in our DFT code. rev-vdW-DF2 made the structures and vibrations, from starts that learned potentials proposed, and r²SCAN+rVV10, optB88-vdW and RPBE are single points on those structures. optB88-vdW is close kin to rev-vdW-DF2, so their agreement shows little, and RPBE has no dispersion, so it binds large fragments too weakly. A star marks what is adsorbed. Each fragment is alone in its cell on a clean face, where a film that grows is crowded and rough. Energies are electronic, with no zero-point energy unless they say so. The slab is Al32Co32, with its lowest 32 atoms held, in a cell of 0.91 nm² by 22.5 Å, with a dipole correction. Its k-mesh is 2×2 shifted for structures and 3×3 shifted for energies, which are extrapolated from a Gaussian smearing of 0.2 eV. Each energy had a search for lower electronic states. rev-vdW-DF2's also tested for a magnet, and the other methods have spin only where it found one. Wavenumbers are with the slab held still, so by the reduced mass the stretch of a bond to one of its atoms is too low, by up to about half where that atom is much the lighter. Reactants and products are each at their lowest found, and apart, from runs that aren't among those timed here. Free molecules and solids were relaxed in rev-vdW-DF2 too, in cells and meshes of their own, and each method has one cutoff for them and the slab. Atoms count as bonded within 1.22 times the sum of their covalent radii plus 0.1 Å, and hollows of different stacking aren't told apart.", "search": "The learned potential PET-MAD began 18 scans and 40 guesses with the bonds half made, and refined the lowest, which it also tried at 24 other places. Another learned potential climbed from 32 copies of the lowest tops. DFT tried 1 of the lowest paths, and a lower one may exist. Moves between sites and conformers are taken to be faster than the step. One calculator jumped between all these structures, which is the likely cause of any warning on its trajectory's energy.", "known_errors": ["Against 15 barriers of small molecules on Ru, Rh, Ir and NiAl, derived from measurements (three are those of functionals that match molecular beams, one of them RPBE), the mean absolute error was 0.41 eV (46% of the mean size) in rev-vdW-DF2, 0.50 (55%) in r²SCAN+rVV10, 0.35 (39%) in optB88-vdW and 0.16 (18%) in RPBE. On average rev-vdW-DF2 put the 7 from the gas 0.56 eV (77%) too low, the 5 splittings on the surface 0.29 eV (31%) too low and the 3 recombinations 0.28 eV (22%) too high. In rev-vdW-DF2, 29 differences between them of over 0.2 eV (0.87 on average) were 58% off, and 86% had the right sign. So rev-vdW-DF2 missed our pass mark (0.2 eV and 25%, with differences under 50% off and 85% right in sign). RPBE met it. Trends between faces are barely tested. No measured case had a halogen, a precursor or a large ligand, or was on Mo or a silicide.", "In all 26 whole reactions that were checked against tabulated enthalpies (of metal halides, carbonyls and RuO₄), all four methods put the way from the gaseous precursor to the film too far uphill, by a mean 1.6 to 1.9 eV a molecule (47% to 57% of the mean size). Their spread doesn't show this error, and how it's shared among the steps is unknown.", "A random 162 steps were searched again on PET-MAD alone, about three times as hard and from another seed. In rev-vdW-DF2 its top was over 0.1 eV lower (about 14% of a typical barrier) in 24, and that much higher in 11. Only 10 of the lower ones were converged saddles that lead to the products, and those were at most 0.5 eV lower.", "As a test of the program alone, VASP made r²SCAN+rVV10 single points on the same structures for 1099 steps of smaller fragments without spin. Its barriers differed from our DFT code's by a mean 0.004 eV (0.6% of their mean size), and by at most 0.03."], "outcome": "The top is a saddle that was converged on DFT's forces, with a negative curvature along its mode. DFT relaxations from its two sides gave the structures before and after it. Those could stop at 0.05 eV/Å, so either may be a shelf and no true minimum.", "top_above_the_reactants_eV": {"rev-vdW-DF2": 0.07, "r²SCAN+rVV10": 0.06, "optB88-vdW": 0.1, "RPBE": 0.11, "range": "0.05 eV, of values near zero (0.04 eV without RPBE)"}, "top_above_the_free_molecule_eV": {"rev-vdW-DF2": -3.14, "r²SCAN+rVV10": -3.58, "optB88-vdW": -2.9, "RPBE": -1.19, "range": "2.39 eV, 88% of their mean size (0.68 eV without RPBE)", "signs": "agree"}, "reaction_energy_eV": {"rev-vdW-DF2": -0.15, "r²SCAN+rVV10": -0.2, "optB88-vdW": -0.09, "RPBE": -0.15, "range": "0.11 eV, 75% of their mean size (0.11 eV without RPBE)", "signs": "agree"}, "rates": {"about": "By transition-state theory, at kT/h over the highest in free energy of the top and the two sides, with no tunnelling, diffusion or count of equivalent paths. Where two fragments meet, a constant is per site, and is to be multiplied by both coverages. The adsorbate's atoms vibrate harmonically on a rigid slab, with imaginary modes and those under 50 cm⁻¹ raised to that, which understates the entropy of what is loosely bound.", "°C": [200, 300, 400], "forward": {"rev-vdW-DF2_zero_point_change_to_the_top_eV": -0.01, "rev-vdW-DF2_prefactor_over_the_top_at_300_°C_per_s": "2.7e+12", "log10_rate_constant_per_s": {"rev-vdW-DF2": [11.8, 11.9, 12.0], "r²SCAN+rVV10": [11.9, 12.0, 12.1], "optB88-vdW": [11.5, 11.7, 11.8], "RPBE": [11.3, 11.6, 11.7], "range": [0.6, 0.4, 0.4], "range_without_RPBE": [0.4, 0.3, 0.3]}}, "backward": {"rev-vdW-DF2_zero_point_change_to_the_top_eV": 0.0, "rev-vdW-DF2_prefactor_over_the_top_at_300_°C_per_s": "2.3e+12", "log10_rate_constant_per_s": {"rev-vdW-DF2": [10.0, 10.4, 10.7], "r²SCAN+rVV10": [9.6, 10.1, 10.4], "optB88-vdW": [10.4, 10.7, 11.0], "RPBE": [9.6, 10.1, 10.4], "range": [0.8, 0.6, 0.6], "range_without_RPBE": [0.8, 0.6, 0.6]}}, "from_the_gas": {"about": "Of an ideal gas that is trapped at every collision, and then either leaves or takes this step, on 15 sites a nm².", "collisions_per_site_and_s_at_10_Pa": [6300.0, 5700.0, 5300.0], "log10_chance_per_collision": {"rev-vdW-DF2": [0.0, 0.0, 0.0], "r²SCAN+rVV10": [0.0, 0.0, 0.0], "optB88-vdW": [0.0, 0.0, 0.0], "RPBE": [0.0, 0.0, 0.0], "range": [0.0, 0.0, 0.0], "range_without_RPBE": [0.0, 0.0, 0.0]}}}, "in_rev-vdW-DF2": {"apart": {"AlCpCl2*": "Al to 2 Al and 2 Co; C to 1 Al and 1 Co (×2); C to 1 Co (×2); C to 1 Al; Cl to 1 Co", "AlCpCl*": "Al to 2 Al and 2 Co; C to 1 Co (×2); C to 1 Al; C to 1 Al and 1 Co (×2)", "Cl*": "Cl to 1 Al and 2 Co"}, "along_the_path": {"before": {"eV_against_the_top_on_the_structures_mesh": -0.08, "parting_Al1–Cl13_Å": 2.31, "bonded": "Al to 2 Al and 2 Co; C to 1 Al and 1 Co (×2); C to 1 Co (×2); C to 1 Al; Cl to 1 Co"}, "top": {"eV_against_the_top_on_the_structures_mesh": 0.0, "parting_Al1–Cl13_Å": 2.56, "bonded": "Al to 2 Al and 2 Co; C to 1 Al and 1 Co (×2); C to 1 Co (×2); C to 1 Al; Cl to 1 Co"}, "after": {"eV_against_the_top_on_the_structures_mesh": -0.18, "parting_Al1–Cl13_Å": 3.22, "bonded": "Al to 2 Al and 2 Co; C to 1 Al and 1 Co (×2); C to 1 Co (×2); C to 1 Al; Cl to 1 Al and 2 Co"}}, "at_the_top": {"bonds_to_the_slab_Å": {"Al1–Co(s)": [2.37, 2.6], "Al1–Al(s)": [2.58, 3.0], "C2–Co(s)": [2.09], "C2–Al(s)": [2.48], "C4–Co(s)": [2.09], "C4–Al(s)": [2.47], "C6–Co(s)": [2.07], "C8–Al(s)": [2.31], "C10–Co(s)": [2.07], "Cl13–Co(s)": [2.31]}, "own_bonds_Å": {"C2–C4": 1.5, "C4–C6": 1.45, "Al1–C8": 2.14, "C6–C8": 1.52, "C2–C10": 1.45, "C8–C10": 1.52, "Al1–Cl12": 2.14, "Al1–Cl13": 2.56}, "bader_charge_e": -0.88, "bader_charges_e": {"Al1": 1.97, "C2": -0.25, "C4": -0.26, "C6": -0.19, "C8": -0.7, "C10": -0.19, "Cl12": -0.82, "Cl13": -0.66}, "work_function_eV": {"clean": 5.0, "with_it": 4.87}, "d_band_centre_of_the_bonded_atoms_when_clean_eV": -0.72, "largest_move_of_a_slab_atom_Å": 0.15, "wavenumbers_cm-1": "65i 64 84 90 128 146 167 194 230 250 266 303 352 392 513 547 563 723 736 843 847 858 914 918 948 961 978 1029 1036 1139 1206 1244 1288 1313 2853 3028 3033 3043 3062", "structure_Å": "Al1 0.00 0.00 1.83; C2 3.26 -2.98 1.81; H3 3.61 -3.89 2.31; C4 4.11 -1.75 1.81; H5 5.08 -1.75 2.32; C6 3.23 -0.60 1.87; H7 3.58 0.30 2.38; C8 1.82 -1.07 2.17; H9 1.62 -0.92 3.26; C10 1.88 -2.56 1.88; H11 1.15 -3.21 2.38; Cl12 -1.05 0.19 3.68; Cl13 1.39 2.15 2.02; Al(s) -1.79 1.52 -0.04; Al(s) 1.51 -0.81 -0.11; Co(s) -0.96 -0.79 -0.20; Co(s) 0.70 1.60 -0.11; Al(s) 4.85 -3.14 -0.09; Co(s) 2.35 -3.11 -0.06; Co(s) 3.96 -0.83 -0.06"}}, "notes": ["No barrier was sought between the gas and its adsorbed state."], "doubts": ["Some of these results are doubtful; see the notes after them."], "notes_on_the_results": {"doubts": ["AlCpCl2* has a ring that lies on the slab, and holds its Al by only one carbon, so it's well on the way to splitting.", "AlCpCl* has a ring that lies on the slab, and holds its Al by only one carbon, so it's well on the way to splitting."]}, "run_times": ["a search for a fragment's poses with the learned potential PET-MAD (77 atoms): 1,150 s on 16 vCPUs (AMD EPYC).", "a search for a step's saddles with the learned potential PET-MAD (77 atoms): 943 s on 16 vCPUs (AMD EPYC).", "rev-vdW-DF2 search for a saddle and its ends in our DFT code, with the learned potential PET-MAD choosing the steps (77 atoms): 286 s on 16 vCPUs (AMD EPYC).", "rev-vdW-DF2 relaxation of a slab in our DFT code (64 atoms): 17 s on 16 vCPUs (AMD EPYC).", "rev-vdW-DF2 single point on a slab in our DFT code, with a search for lower electronic states, 3 runs (64 to 77 atoms): 11 to 573 s each on 16 vCPUs (AMD EPYC).", "r²SCAN+rVV10 single point on a slab in our DFT code, with a search for lower electronic states, 2 runs (64 to 77 atoms): 62 to 104 s each on 16 vCPUs (AMD EPYC).", "optB88-vdW single point on a slab in our DFT code, with a search for lower electronic states, 2 runs (64 to 77 atoms): 23 to 38 s each on 16 vCPUs (AMD EPYC).", "RPBE single point on a slab in our DFT code, with a search for lower electronic states, 2 runs (64 to 77 atoms): 15 to 23 s each on 16 vCPUs (AMD EPYC).", "searches for saddles and their ends with a learned potential, and not DFT (77 atoms): 29 s on one shared H100.", "rev-vdW-DF2 force constants of an adsorbate by finite differences in our DFT code, 3 runs (77 atoms): 244 to 469 s each on 16 vCPUs (AMD EPYC)."]}